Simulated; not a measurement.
{"formula": "Ba(IO3)2·H2O", "space_group": "C2/c", "property": "relaxed structure and ground state", "method": {"name": "revPBE", "program": "dft", "in_general": "The crystal is relaxed with density functional theory in a plane-wave PAW code, using revPBE, a GGA functional, with spin. DFT starts from a learned potential's guess (PET-MAD or PET-OMat) where that lies near the starting structure, and from the starting structure too where the guess goes far. A few collinear magnetic orders are tried wherever a moment survives, and the relaxation keeps the starting symmetry unless such an order lowers it. All this is at 0 K, for perfectly ordered crystals, without zero-point energy, spin–orbit coupling, a Hubbard U or long-range dispersion forces."}, "structure": {"cell": {"a": 14.582, "b": 8.474, "c": 9.346, "beta": 132.99}, "sites": [["Ba", "4e", 0, 0.1623, 0.25], ["H", "8f", 0.0288, 0.2313, 0.8583], ["I", "8f", 0.1813, 0.4836, 0.6922], ["O", "4e", 0, 0.8375, 0.25], ["O", "8f", 0.0808, 0.3384, 0.0845], ["O", "8f", 0.1619, 0.0692, 0.638], ["O", "8f", 0.1711, 0.4199, 0.4942]], "relaxed_in": "revPBE", "starting_structure": "a measured one from the Crystallography Open Database", "before_relaxation": {"space_group": "C2/c", "cell": {"a": 13.169, "b": 7.987, "c": 9.048, "beta": 131.23}, "sites": [["Ba", "4e", 0, 0.1412, 0.25], ["H", "8f", 0.0321, 0.26, 0.8604], ["I", "8f", 0.1882, 0.4663, 0.6974], ["O", "4e", 0, 0.8015, 0.25], ["O", "8f", 0.0892, 0.343, 0.0969], ["O", "8f", 0.145, 0.0503, 0.6326], ["O", "8f", 0.1864, 0.4098, 0.5028]]}}, "values": {"volume_Å3_per_atom": 17.6, "density_g_per_cm3": 3.97, "formation_energy_eV_per_atom": -0.906, "band_gap_eV": 3.81, "least_direct_gap_eV": 3.92, "magnetic_order": "none"}, "measured": ["Measured at an unlisted temperature: a = 13.169 Å, b = 7.987 Å, c = 9.048 Å and β = 131.23° (Kellersohn et al., Acta Crystallographica B, 1992; COD 2100756). The relaxed volume is 18.0% larger. In the measured cell, the relaxed fractional coordinates put every atom within 0.29 Å of its measured place."], "notes_on_the_results": {"notes": ["Relaxed Ba(IO₃)₂·H₂O: space group C2/c, 24 atoms in the primitive cell, 17.60 Å³ per atom, 3.97 g/cm³", "Neighbours: Ba has 11 O (7 at 2.75 to 2.91 and 4 at 3.68 to 3.73 Å). H has 1 O at 0.98 Å, and faces 1 O at 1.92 Å (O–H···O 171°). I has 3 O (1 at 1.82, 1 at 1.83 and 1 at 1.85 Å) [IO₃ trigonal pyramid]. O1 has 2 H at 0.98 Å (107° apart) and 1 Ba at 2.75 Å. O2 and O3 have 1 I at 1.82 to 1.85 Å and 1 Ba at 2.77 to 2.91 Å. O4 has 1 I at 1.83 Å and 2 Ba at 2.90 and 3.68 Å. The shortest Ba–I distance is 4.07 Å.", "Formation energy: −0.906 eV per atom, from bcc Ba (space group Im-3m), H₂ molecules, solid I₂ (space group Cmce) and O₂ molecules.", "Magnetism: no moments survive from a start with parallel spins.", "Band gap (revPBE): 3.81 eV, indirect, from Γ to the zone-boundary point k = (0.5, 0.5, 0). The least direct gap is 3.92 eV, at a point near k = (0.4, 0.4, 0). Here k is in the reciprocal axes of the conventional cell."]}, "run_times": {"this_calculation": ["revPBE single point (24 atoms, 3×3×3 k-mesh, spin-polarised): 11 s on 4 vCPUs (AMD EPYC).", "revPBE single point (24 atoms, 96 k-points): 5 s on 16 vCPUs (AMD EPYC).", "revPBE relaxation, 2 runs (24 atoms): 4 s (24 k-points, 2 steps) and 9 s (3×3×3 k-mesh, 10 steps) on 16 vCPUs.", "revPBE single point with band energies (24 atoms, 24 k-points, bands at 74 k-points): 12 s on 16 vCPUs (AMD EPYC).", "revPBE single point with band energies (24 atoms, 24 k-points, bands at 28 k-points): 11 s on 4 vCPUs (AMD EPYC).", "Together these used 9.5 vCPU-minutes."]}}